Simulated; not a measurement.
{"formula": "Rb2Zn3O4", "space_group": "C2/c", "property": "orbital make-up of the electronic states", "method": {"name": "r²SCAN, with Löwdin's projections of the states", "program": "our DFT code", "known_error": "In our tests on 61 crystals, our DFT code and VASP agreed within 0.05 eV on a centre and 1 point on a share nine times in ten, but another choice of orbitals often changes a share by 10 to 60% of itself, and typically moves a centre by 0.1 eV, or by 0.3 for an early metal's d and 0.7 for a metal's p."}, "notes": ["Our DFT code projects the states on free atoms' orbitals, made orthogonal by Löwdin's method, and our own script averages over energy, so counts and shares are approximate.", "A shell's centre is the mean energy of the middle 80% of its filled states, over all its element's atoms, and its marks are the means around their 10% and 90% points. Its count includes its share of the bonds, so a formally empty shell has one too.", "What a shell has below the lowest energy that is counted, as in the 2s bands of N, O and F, is left out, so its count can be short.", "In our tests against measurement (in arXiv:1505.05245 and arXiv:2007.11150), r²SCAN put the d states of Zn and Cd 1.6 to 3.2 eV too high.", "Energies are from the valence-band top, and states are counted down to −12 eV, or −17 for Rb 4p and Zn 3d. A shell may have gaps between its marks, so its centre is a mean and needn't be a level. Weight in a distant band can pull a mark far out, and the centre too.", "The shares of the highest filled and the lowest empty state are means over any states that are degenerate with them. Those within 0.3 eV can differ, since a flatter band nearby can outweigh that state.", "These states are calculated without spin–orbit coupling, which would split Rb 4p.", "The remaining notes are on the crystal's structure and ground state.", "The gap of an oxide of Zn, Cd, In or tetravalent Sn in r²SCAN is often half the real one."], "caution": "Some of these results are doubtful; see the notes after them.", "values": {"filled_shells": {"Rb 4p": {"electrons_per_atom": 5.9, "centre_eV": -10.44, "lower_mark_eV": -11.0, "upper_mark_eV": -10.0}, "Zn 3d": {"electrons_per_atom": 9.9, "centre_eV": -4.84, "lower_mark_eV": -5.7, "upper_mark_eV": -2.6}, "O 2p": {"electrons_per_atom": 5.4, "centre_eV": -2.27, "lower_mark_eV": -5.5, "upper_mark_eV": -0.5}}, "shares_within_0.3_eV_of_the_valence_band_top_percent": {"O 2p": 80, "Zn 3d": 18, "the rest": 3}, "shares_within_0.3_eV_of_the_conduction_band_bottom_percent": {"O 2p": 9, "Zn 3d": 1, "the rest": 90}, "shares_of_the_highest_filled_state_percent": {"O 2p": 80, "Zn 3d": 18, "the rest": 2}, "shares_of_the_lowest_empty_state_percent": {"O 2p": 5, "Zn 3d": 1, "the rest": 95}}, "structure": {"cell": {"a": 15.214, "b": 6.491, "c": 5.735, "beta": 101.25}, "sites": [["Rb", "8f", 0.1156, 0.1334, 0.5005], ["Zn", "4e", 0, 0.5162, 0.25], ["Zn", "8f", 0.1948, 0.3855, 0.0888], ["O", "8f", 0.0644, 0.3427, 0.0406], ["O", "8f", 0.2409, 0.3799, 0.7894]], "relaxed_in": "r²SCAN", "starting_structure": "a calculated one from the Materials Project"}, "ground_state": {"method": "r²SCAN", "program": "our DFT code", "energy_above_hull_meV_per_atom": 0, "magnetic_order": "none"}, "notes_on_the_results": {"notes": ["The highest energy at which Rb 4p holds most of the states is −9.96 eV, and the next band begins 3.75 eV above that.", "The rest of the states lies in shells that aren't named, such as most elements' outer s, or in no orbital, as between the atoms. At the conduction-band bottom it is so large that the named shells are a poor description. Most metals' empty p shells aren't projected on, so their neighbours' counts and shares take in part of that weight."]}, "run_times": {"this_property": ["Our DFT code, r²SCAN single point with density of states (18 atoms, 5×5×5 k-mesh, 10×10×10 k-mesh for the density of states): 50 s on 16 vCPUs (AMD EPYC)."]}}